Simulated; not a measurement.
{"formula": "URuS3", "space_group": "Pnma", "property": "magnetic ordering temperature, exchange couplings and magnons", "method": {"name": "r²SCAN linear response, with a classical Monte Carlo", "program": "The DFT code and UppASD 6.0.2", "known_error": "Our tests had too few crystals with such spins to give its error."}, "notes": ["These values belong to the calculated collinear order, which may well not be the real one, and another order would have others.", "The spins are turned slightly, with all the electrons free to relax, and the energy is mapped on E = −Σ J e·e over pairs of unit vectors, so a positive J favours parallel spins.", "The response is on a k-mesh of 36 points, with 412 empty bands and a smearing of 0.05 eV.", "The Curie–Weiss temperature is much rougher than an ordering temperature, and can have the wrong sign where couplings compete.", "With the same couplings, quantum spins S would have mean-field and Curie–Weiss temperatures (S + 1)/S times as large as these classical ones.", "The remaining notes are on the crystal's structure and ground state.", "A partly filled 5f shell has several states in r²SCAN, and a calculation can end in one that is up to 0.1 eV per atom above the lowest, with another gap and another ranking of the magnetic orders.", "The ground state's moments on uranium are the spins alone, without the orbital moments that spin–orbit coupling brings. The real moments on uranium, and their order, may be quite different, or they may vanish.", "r²SCAN puts the filled 5f levels of uranium too high and the empty ones too low, so the real gap may be much wider than r²SCAN's.", "r²SCAN can choose the wrong magnetic order, or give one to a crystal that really has none."], "caution": "Some of these results are doubtful; see the notes after them.", "structure": {"cell": {"a": 6.942, "b": 8.845, "c": 5.969}, "sites": [["U", "4c", 0.1166, 0.25, 0.4335], ["Ru", "4a", 0, 0, 0], ["S", "4c", 0.4563, 0.25, 0.6456], ["S", "8d", 0.1846, 0.5567, 0.6568]], "relaxed_in": "r²SCAN", "starting_structure": "a calculated one from the Materials Project"}, "values": {"neel_temperature_K": null}, "ground_state": {"method": "r²SCAN", "program": "dft", "energy_above_hull_meV_per_atom": 4, "magnetic_order": "antiferromagnetic"}, "notes_on_the_results": {"notes": ["Because of the f moments of U, none of the figures below is given as a value.", "In this calculation it is an insulator. That is judged on a k-mesh, between whose points so narrow a gap may close. Its spins are U 2.01 μB, with what they induce around them. Spin–orbit coupling is left out, and the functional describes the f moments of U badly, so what follows may be far from the truth.", "The chief couplings in meV, each with the first atom's number of such neighbours and how their spins lie: U–U +6.17 (2 at 4.10 Å, parallel), +0.31 (1 at 4.78 Å, parallel), +0.08 (1 at 4.78 Å, opposed), +1.98 (2 at 5.13 Å, parallel), −0.34 (2 at 5.65 Å, opposed), −0.12 (2 at 5.65 Å, parallel), +0.91 (2 at 6.97 Å, half opposed), +0.50 (2 at 7.00 Å, half opposed).", "All of one atom's couplings add up to: U +16.9 meV. In such a sum each counts as positive where it favours this order. The model fades them out between 7 and 14 Å, and each sum is of the faded ones, though the chief couplings are given whole. Pairs that the crystal's symmetry relates have different couplings in this order, which no Heisenberg model on a rigid lattice would give. The couplings are therefore averaged, and then add up to: U +16.1 meV. In the model, parallel spins lie 2.0 meV per spin below this order, with the structure held.", "Cooled in UppASD, the model ends in another collinear order, 2.0 meV per spin below this order. That gain is 19.9% of the cooled state's energy. In that state the U–U pairs at 6.97 Å that are opposed in this order have a mean cosine of +1.00, and the U–U pairs at 7.00 Å that are opposed in this order have a mean cosine of +1.00. That is for the averaged couplings. With those that were calculated, a small turn lowers this order's energy markedly, so a canted state or another order may lie lower.", "In a classical Monte Carlo (UppASD) the cooled state orders at 53 K, against 78 K in mean field. That state isn't the collinear order that was calculated. Couplings from small turns may not hold so far from the calculated order, so they suggest only that turning some spins would lower it. The Curie–Weiss temperature is +78 K.", "In our tests this response put near neighbours' couplings up to about 4 meV too far in favour of the order that it started from. With couplings as weak as these, that can decide whether the order is stable, and raise its temperature and its magnons' energies and speeds.", "The remaining notes are on the crystal's structure and ground state.", "The ground state's band edges weren't searched for again with spin–orbit coupling, so its gap with that may be too wide."]}, "run_times": {"this_property": ["r²SCAN single point (40 atoms, 24 k-points, spin-polarised, light settings): 4.0 min on 16 vCPUs (AMD EPYC).", "r²SCAN single point with exchange couplings (40 atoms, 36 k-points, spin-polarised): 24 min on 32 vCPUs (AMD EPYC).", "UppASD, classical Heisenberg Monte Carlo temperature scan with the model's ground state (8 spins and 512 couplings per cell, supercells of some thousands of spins): 62 s on 16 vCPUs (AMD EPYC).", "Together these used 14 vCPU-hours."]}}